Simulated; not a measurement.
{"formula": "V2AlC", "space_group": "P6_3/mmc", "property": "sound speeds, the Debye temperature, and rough estimates of the thermal conductivity", "method": {"name": "Christoffel's equation for sound, starting from the crystal as relaxed in RPBE", "program": "dft", "run_in": "RPBE", "by_quantity": ["Debye temperature, longitudinal speed of sound, transverse speed of sound: RPBE, from the elastic constants"], "in_general": "The elastic constants, from strained cells in the ground state's own method, give the speeds and the Debye temperature. Cahill's model gives the conductivity of a glass, and Slack's formula a rough one for the crystal, with no scattering calculated and the anharmonicity guessed from Poisson's ratio. In our test on 51 measured crystals, with r²SCAN's elastic constants, Slack's was typically off by a factor of 2.6, either way. The ground state's own program gives the stresses. Our own scripts fit the elastic constants to them, and apply the published formulas."}, "structure": {"cell": {"a": 2.924, "c": 13.225}, "sites": [["V", "4f", "1/3", "2/3", 0.5849], ["Al", "2c", "1/3", "2/3", 0.25], ["C", "2a", 0, 0, 0]], "relaxed_in": "RPBE", "starting_structure": "a calculated one from the Materials Project"}, "values": {"longitudinal_sound_speed_of_a_polycrystal_in_km/s": 8.36, "shear_sound_speed_of_a_polycrystal_in_km/s": 5.17, "Debye_mean_of_the_sound_speeds_in_km/s": 5.7, "highest_sound_speed_in_any_direction_in_km/s": 8.53, "lowest_sound_speed_in_any_direction_in_km/s": 4.8, "acoustic_impedance_of_a_polycrystal_in_MRayl": 40.0, "Debye_temperature_from_the_elastic_constants_in_K": 736, "least_lattice_thermal_conductivity_at_300_K_by_Cahill's_model_in_W/(m_K)": 1.44, "lattice_thermal_conductivity_at_300_K_by_Slack's_formula_in_W/(m_K)": null}, "notes_on_the_results": {"notes": ["Sound, from the elastic constants by the DFT code's RPBE: in a polycrystal 8.36 km/s lengthwise and 5.17 in shear, from a bulk modulus of 164 GPa, a shear modulus of 128 GPa and a density of 4.78 g/cm³. Its acoustic impedance is 40.0 MRayl.", "The three waves' speeds in km/s are 8.23, 5.45 and 5.17 along a; 8.04, 5.45 and 5.45 along c. Over all directions they range from 4.80 to 8.53.", "Debye temperature: 736 K, from a mean speed of 5.70 km/s, which is over the single crystal's directions and weights the slowest waves most.", "Cahill's model gives 1.44 W/(m K) at 300 K for the conductivity that its lattice would have as a glass, which is roughly the least that it could have.", "In RPBE it is a metal, whose electrons carry and scatter heat, so Slack's estimate is left out."]}, "run_times": {"this_calculation": ["RPBE relaxation in a fixed cell for the elastic constants, 4 runs (8 atoms, 2,645 k-points): from 5 s (3 steps) to 49 s (5 steps) on 16 vCPUs, summing to 1.8 min."]}}